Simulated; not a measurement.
{"formula": "BaAu12Al6", "space_group": "R-3m", "property": "orbital make-up of the electronic states", "method": {"name": "r²SCAN, with Löwdin's projections of the states", "program": "our DFT code", "known_error": "In our tests on 61 crystals, our DFT code and VASP agreed within 0.05 eV on a centre and 1 point on a share nine times in ten, but another choice of orbitals often changes a share by 10 to 60% of itself, and typically moves a centre by 0.1 eV, or by 0.3 for an early metal's d and 0.7 for a metal's p."}, "notes": ["Our DFT code projects the states on free atoms' orbitals, made orthogonal by Löwdin's method, and our own script averages over energy, so counts and shares are approximate.", "A shell's centre is the mean energy of the middle 80% of its filled states, over all its element's atoms, and its marks are the means around their 10% and 90% points. Its count includes its share of the bonds, so a formally empty shell has one too.", "Energies are from the Fermi level, and states are counted down to −12 eV, or −17 for Ba 5p and Al 3p. A shell may have gaps between its marks, so its centre is a mean and needn't be a level. Weight in a distant band can pull a mark far out, and the centre too.", "Densities of states are of both spins, and are converged to about 5%, except beside narrow peaks and in dips. Those at the Fermi level are averaged over about 0.1 eV, so beside a steep edge they take in its tail.", "The rest of the states lies in shells that aren't named, such as most elements' outer s, or in no orbital, as between the atoms. Most metals' empty p shells aren't projected on, so their neighbours' counts and shares take in part of that weight.", "The empty d shell of Ba is projected on for the shares, and not for the counts.", "The d shell of Ba is wide enough to take in part of the neighbours' states, so its weight at the Fermi level can be too high.", "These states are calculated without spin–orbit coupling, which would split Au 5d and Ba 5p."], "values": {"filled_shells": {"Ba 5p": {"electrons_per_atom": 6.0, "centre_eV": -13.72, "lower_mark_eV": -13.8, "upper_mark_eV": -13.2}, "Au 5d": {"electrons_per_atom": 9.7, "centre_eV": -5.08, "lower_mark_eV": -6.7, "upper_mark_eV": -3.4}, "Al 3p": {"electrons_per_atom": 2.5, "centre_eV": -4.14, "lower_mark_eV": -7.8, "upper_mark_eV": -0.6}}, "states_at_the_fermi_level_per_eV_per_atom": 0.27, "mean_states_per_eV_per_atom_in_ranges_from_the_fermi_level": {"−1.5 to 0 eV": 0.33, "−0.3 to 0 eV": 0.3, "0 to 0.3 eV": 0.27, "0 to 1.5 eV": 0.29}, "shares_at_the_fermi_level_percent": {"Al 3p": 39, "Au 5d": 18, "Ba 5d": 9, "the rest": 33}, "states_at_the_fermi_level_per_eV_per_atom_of_its_element": {"Ba 5d": 0.45, "Au 5d": 0.078, "Al 3p": 0.34}}, "structure": {"cell": {"a": 11.791, "c": 8.988}, "sites": [["Ba", "3a", 0, 0, 0], ["Au", "18g", 0.3812, 0, 0.5], ["Au", "18h", 0.0868, 0.9132, 0.3099], ["Al", "18h", 0.1379, 0.8621, 0.587]], "relaxed_in": "r²SCAN", "starting_structure": "a calculated one from the Alexandria database"}, "ground_state": {"method": "r²SCAN", "program": "our DFT code", "energy_above_hull_meV_per_atom": 79, "magnetic_order": "none"}, "notes_on_the_results": {"notes": ["Within 1.5 eV of the Fermi level the density of states, per eV and atom and averaged over about 0.1 eV, is highest (0.40) at −0.80 eV. Within 1.5 eV of the Fermi level it is lowest (0.25) at +0.80 eV."]}, "run_times": {"this_property": ["Our DFT code, r²SCAN single point with density of states, 2 runs (19 atoms, 6×6×6 k-mesh, 10×10×10 k-mesh for the density of states): 69 to 91 s each on 16 vCPUs (Intel Xeon).", "Of these, the runs added for the analysis of the shells (methods run: r²SCAN) used 24 vCPU-minutes.", "Of these, the runs added for the analysis of the Fermi level (methods run: r²SCAN) used 18 vCPU-minutes.", "A calculation may also rest on runs that weren't added for it."]}}